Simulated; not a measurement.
{"formula": "K2InP2S7", "space_group": "C2/m", "property": "band gap under pressure", "method": {"name": "r²SCAN+rVV10, from cells of slightly less and more volume with the shape and atoms relaxed, at 0 K", "program": "dft", "known_error": "In our tests of r²SCAN on nine mostly stiff crystals without moments, the gap's dE/d ln V was on average 1.0 eV from the measured one and its dE/dP 7 meV per GPa, though a soft crystal's error per GPa can be many times that."}, "notes": ["The remaining notes are on the crystal's structure and ground state.", "The gap in r²SCAN+rVV10 is typically 20 to 30% too narrow, by our tests."], "caution": "Some of these results are doubtful; see the notes after them.", "structure": {"cell": {"a": 14.069, "b": 10.632, "c": 8.605, "beta": 109.15}, "sites": [["K", "8j", 0.1713, 0.2157, 0.6592], ["In", "4g", 0, 0.3116, 0], ["P", "4i", 0.0625, 0, 0.9419], ["P", "4i", 0.3893, 0, 0.6801], ["S", "4i", 0.006, 0, 0.6989], ["S", "4i", 0.267, 0, 0.4805], ["S", "4i", 0.3575, 0, 0.9032], ["S", "8j", 0.029, 0.3378, 0.3077], ["S", "8j", 0.1467, 0.1563, 0.0374]], "relaxed_in": "r²SCAN+rVV10", "starting_structure": "a measured one from the Crystallography Open Database"}, "values": {"gap_slope_with_pressure_meV_per_GPa": null, "gap_slope_with_log_volume_eV": null, "least_direct_gap_slope_with_log_volume_eV": -0.49, "hydrostatic_bulk_modulus_GPa": 19.3}, "ground_state": {"method": "r²SCAN+rVV10", "program": "dft", "energy_above_hull_meV_per_atom": 0, "band_gap_eV": 2.31, "magnetic_order": "none"}, "notes_on_the_results": {"notes": ["With 2% less and more volume (steps of 0.02 in ln V), and the shape and atoms relaxed, the pressure changes by +0.41 and −0.36 GPa, which is a bulk modulus of 19.3 GPa. Each 1% of volume changes a by 0.57%, b by 0.12% and c by 0.31%, and the angles too.", "The r²SCAN+rVV10 gap changes by −12 meV when squeezed and by +1 meV when stretched. Those make no single slope, as the bottom of the conduction bands moves to another k-point when stretched. The squeezed side alone gives a dE/d ln V of 0.58 eV and the stretched side 0.07, and neither counts as a result.", "The least direct gap changes by +10 meV when squeezed and by −10 meV when stretched, so its dE/d ln V is −0.49 eV and its dE/dP is 25.6 meV per GPa.", "In this method a strain lowers the structure's energy, so it is mechanically unstable, and these results are for it with its symmetry kept.", "A slope of under 1 eV in the volume is within the method's error, so even its sign is unsure."]}, "run_times": {"this_property": ["r²SCAN+rVV10 relaxation in a fixed cell, 7 runs (24 atoms, 75 k-points): from 25 s (3 steps) to 51 s (7 steps) on 16 vCPUs (AMD EPYC), summing to 4.2 min.", "r²SCAN+rVV10 single point with band energies, 3 runs (24 atoms, 18 k-points): from 12 s (bands at 36 k-points) to 14 s (bands at 24 k-points) on 16 vCPUs (AMD EPYC), summing to 39 s.", "Together these used 78 vCPU-minutes."]}}